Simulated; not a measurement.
{"formula": "Mn4CoRu3", "space_group": "P4/mmm", "property": "plasma frequency and Fermi velocity", "method": {"name": "r²SCAN", "program": "The DFT code and BoltzTraP2 26.3.1", "known_error": "In our tests on 28 metals, its plasma frequencies missed the measured ones by 13% in the median and were mostly too high, most of all in the magnets Fe and FeSn, at 1.7 and 2.6 times the measured."}, "notes": ["BoltzTraP2 interpolated the bands from 1224 irreducible k-points. The sums over the Fermi surface are at 300 K, without spin–orbit coupling. The plasma frequency is Drude's, unscreened. All electrons are taken to have one mean free path λ, which isn't calculated. Correlations that make electrons heavier are left out.", "These are the figures of the magnetic order that is given, and can change much with that order.", "The remaining notes are on the crystal's structure and ground state.", "r²SCAN puts the magnetic metals Cr, Fe and Co too low in energy beside many of their compounds, so one that has been made can seem unstable, most of all where that element is among its competing phases.", "r²SCAN can give a metal moments that are too large, or that the real one lacks, and can choose the wrong order.", "r²SCAN's large moments on Mn made several metals' volumes over 5% too large in our tests."], "structure": {"cell": {"a": 2.95, "c": 11.946}, "sites": [["Mn", "2g", 0, 0, 0.1155], ["Mn", "2g", 0, 0, 0.3727], ["Co", "1c", 0.5, 0.5, 0], ["Ru", "1d", 0.5, 0.5, 0.5], ["Ru", "2h", 0.5, 0.5, 0.2463]], "relaxed_in": "r²SCAN", "starting_structure": "a calculated one from the Alexandria database"}, "values": {"plasma_frequency_eV": 4.23, "rms_fermi_velocity_1e5_m_per_s": 3.73, "resistivity_times_mean_free_path_1e-16_ohm_m2": 11.6, "lowest_plasma_frequency_eV": 3.73, "highest_plasma_frequency_eV": 4.46, "resistivity_times_mean_free_path_along_best_axis_1e-16_ohm_m2": 10.5, "resistivity_times_mean_free_path_along_worst_axis_1e-16_ohm_m2": 14.9, "spin_polarisation_of_current_percent": 29}, "ground_state": {"method": "r²SCAN", "program": "dft", "energy_above_hull_meV_per_atom": 26, "magnetic_order": "ferromagnetic"}, "notes_on_the_results": {"notes": ["The plasma frequency is 4.46 eV in the ab plane and 3.73 along c, with a root mean square of 4.23.", "The resistivity times λ is 10.5 × 10⁻¹⁶ Ω m² in the ab plane and 14.9 along c, with a harmonic mean of 11.6.", "The mean plasma frequency is 3.40 eV for the majority spin and 2.53 eV for the minority spin, which add in squares. In these sums the two spins have 0.54 and 0.10 states per eV and atom, with root-mean-square velocities of 3.25 and 5.66 × 10⁵ m/s. With one relaxation time, the current's spin polarisation is 29%, in favour of the majority spin."]}, "run_times": {"this_property": ["r²SCAN single point with band energies, 9 runs (8 atoms, 1,152 k-points, spin-polarised): from 21 s (bands at 84 k-points) to 55 s (bands at 320 k-points) on 16 vCPUs, summing to 4.8 min.", "BoltzTraP2, band interpolation and Boltzmann transport, 4 runs (8 atoms, 17 bands): from 8 s (84 irreducible k-points) to 19 s (1,224 irreducible k-points) on 4 vCPUs (Intel Xeon), summing to 53 s.", "Together these used 81 vCPU-minutes."]}}